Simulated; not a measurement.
{"formula": "CuTh2(PO4)3", "space_group": "C2/c", "property": "surface energy and band edges", "of": {"face": "(1 1 0)", "terminations": ["half a plane of O, with O at 0.67 Å, half a plane of P at 1.15 Å, O at 1.79 Å, Th at 2.07 Å, O at 2.25 Å, 2 O at 2.42 Å, half a plane of O at 2.54 Å and O at 2.76 Å beneath it as cut", "half a plane of O, with half a plane of P at 1.48 Å, O at 1.70 Å, 2 O at 2.14 Å, ThO at 2.29 Å, ThO at 2.44 Å, half a plane of O at 2.58 Å and O at 2.81 Å beneath it as cut"]}, "method": {"name": "r²SCAN on a slab", "program": "dft"}, "notes": ["The cut isn't flat, but goes round some atoms.", "The cut breaks 12.9 Th–O (2.31 to 2.67 Å) bonds per nm², for the two new faces together.", "The slab's two sides differ, so its energy and stress are their means, and any pair of numbers is in the order of the terminations.", "The slab is bare and stoichiometric. A learned potential (PET-OMat) chose its cut.", "The values leave out spin–orbit coupling.", "The remaining notes are on the crystal's structure and ground state.", "r²SCAN puts Cu's and Ag's filled d levels too high, so such a compound's gap is typically 0.8 to 1.5 eV too narrow, and can close."], "caution": "Some of these results are doubtful; see the notes after them.", "structure": {"cell": {"a": 22.249, "b": 6.758, "c": 7.059, "beta": 109.77}, "sites": [["Cu", "4a", 0, 0, 0], ["Th", "8f", 0.1398, 0.3535, 0.1239], ["P", "4e", 0, 0.3571, 0.25], ["P", "8f", 0.1813, 0.182, 0.6685], ["O", "8f", 0.0351, 0.2219, 0.1424], ["O", "8f", 0.0523, 0.4837, 0.3923], ["O", "8f", 0.1451, 0.0128, 0.1123], ["O", "8f", 0.1522, 0.3144, 0.7971], ["O", "8f", 0.1718, 0.3123, 0.4807], ["O", "8f", 0.2484, 0.3544, 0.2168]], "relaxed_in": "r²SCAN", "starting_structure": "a measured one from the Crystallography Open Database", "slab": {"atoms": 108, "thickness_A": 19.3, "surface_cell": {"a": 7.06, "b": 11.48, "gamma": 73.3}}}, "values": {"mean_surface_energy_J_per_m2": null, "ionisation_energy_eV": null, "electron_affinity_eV": null}, "ground_state": {"method": "r²SCAN", "program": "dft", "energy_above_hull_meV_per_atom": 0, "magnetic_order": "none"}, "notes_on_the_results": {"notes": ["As cut, the slab has an electric field inside, from a polar cut or from charge that passes between its sides, and it wasn't relaxed. Another termination of this face needn't have one. Such a field tilts a slab's levels, and makes its energy depend on its thickness. So its figures are unreliable, and none is given as a value."], "on_the_method": {"known_error": "None applies, since it gives no value."}}, "run_times": {"this_property": ["The learned potential PET-OMat, first guess at the structure, which DFT may not use (36 atoms): 15 s on 4 vCPUs (AMD EPYC).", "The learned potential PET-OMat, screening and relaxations of candidate slabs, 6 runs: from 2.5 min (at most 128 atoms, 1 face) to 20 min (at most 128 atoms, 13 faces) on 16 vCPUs, summing to 43 min.", "r²SCAN single point, 14 runs: from 16 s (36 atoms, 30 k-points) to 16 min (180 atoms, 30 k-points, cell with vacuum) on 16 vCPUs (Intel Xeon), summing to 60 min.", "r²SCAN single point, 6 runs (36 atoms): from 27 s (3×3×3 k-mesh) to 54 s (24 k-points) on 4 vCPUs (Intel Xeon), summing to 4.2 min.", "r²SCAN relaxation in a fixed cell, 2 runs (9 k-points, cell with vacuum): 46 s (36 atoms, 9 steps) and 2.4 min (72 atoms, 12 steps) on 16 vCPUs (Intel Xeon).", "r²SCAN single point with band energies (72 atoms, 9 k-points, bands at 16 k-points, cell with vacuum): 72 s on 16 vCPUs (Intel Xeon).", "r²SCAN single point with band energies (36 atoms, 15 k-points, bands at 1 k-point): 20 s on 4 vCPUs (Intel Xeon).", "HSE06 single point with band energies (36 atoms, 15 k-points, bands at 1 k-point): 32 s on 16 vCPUs (Intel Xeon).", "HSE06 single point (36 atoms, 4 k-points, cell with vacuum): 40 s on 16 vCPUs (Intel Xeon).", "Together these used 29 vCPU-hours.", "These runs were for 5 cuts of its faces together."]}}